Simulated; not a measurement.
{"formula": "Mg2TeSe", "space_group": "Cm", "property": "surface energy and band edges", "of": {"face": "(1 0 0)", "terminations": ["half a plane of Mg, with Mg at 0.29 Å and TeSe at 1.03 Å beneath it as cut", "half a plane of Mg, with Te at 2.48 Å beneath it as cut"]}, "method": {"name": "r²SCAN+rVV10 on a slab", "program": "dft"}, "notes": ["The cut leaves half of one plane on each side, and a face that ends in a whole plane can have very different values.", "The cut breaks 6.0 Mg–Te (2.76 to 2.77 Å) and 3.0 Mg–Se (2.58 to 2.59 Å) bonds per nm², for the two new faces together.", "The slab's two sides differ, so its energy and stress are their means, and any pair of numbers is in the order of the terminations.", "The slab is bare and stoichiometric. A learned potential (PET-OMat) chose its cut.", "The values leave out spin–orbit coupling.", "The remaining notes are on the crystal's structure and ground state.", "The gap in r²SCAN+rVV10 is typically 20 to 30% too narrow, by our tests.", "With spin–orbit coupling a gap in r²SCAN+rVV10 is usually too narrow, so it needn't be nearer the real one than the gap without."], "caution": "Some of these results are doubtful; see the notes after them.", "structure": {"cell": {"a": 14.476, "b": 4.377, "c": 7.567, "beta": 100.3}, "sites": [["Mg", "2a", 0, 0, 0], ["Mg", "2a", 0.2345, 0, 0.7426], ["Mg", "2a", 0.4795, 0, 0.4596], ["Mg", "2a", 0.7451, 0, 0.2121], ["Te", "2a", 0.4294, 0, 0.7971], ["Te", "2a", 0.6741, 0, 0.5307], ["Se", "2a", 0.1814, 0, 0.0488], ["Se", "2a", 0.9257, 0, 0.2862]], "relaxed_in": "r²SCAN+rVV10", "starting_structure": "a calculated one from the Alexandria database", "slab": {"atoms": 48, "thickness_A": 21.4, "surface_cell": {"a": 7.57, "b": 8.75, "gamma": 90.0}}}, "values": {"mean_surface_energy_J_per_m2": null, "ionisation_energy_eV": null, "electron_affinity_eV": null}, "ground_state": {"method": "r²SCAN+rVV10", "program": "dft", "energy_above_hull_meV_per_atom": 26, "magnetic_order": "none"}, "notes_on_the_results": {"notes": ["As cut, the slab has an electric field inside, from a polar cut or from charge that passes between its sides, and it wasn't relaxed. Another termination of this face needn't have one. Such a field tilts a slab's levels, and makes its energy depend on its thickness. So its figures are unreliable, and none is given as a value."], "on_the_method": {"known_error": "None applies, since it gives no value."}}, "run_times": {"this_property": ["The learned potential PET-OMat, first guess at the structure, which DFT may not use (8 atoms): 7 s on 4 vCPUs (AMD EPYC).", "The learned potential PET-OMat, screening and relaxations of candidate slabs, 5 runs (at most 128 atoms): from 48 s (1 face) to 4.4 min (15 faces) on 16 vCPUs, summing to 8.2 min.", "r²SCAN+rVV10 relaxation in a fixed cell, 6 runs (cell with vacuum): from 32 s (40 atoms, 4 k-points, 5 steps) to 86 s (64 atoms, 6 k-points, 4 steps) on 16 vCPUs (AMD EPYC), summing to 5.5 min.", "r²SCAN+rVV10 single point, 21 runs: from 14 s (16 atoms, 36 k-points) to 3.0 min (48 atoms, 56 k-points, cell with vacuum) on 16 vCPUs (AMD EPYC), summing to 20 min.", "r²SCAN+rVV10 single point, 5 runs: from 13 s (8 atoms, 55 k-points) to 29 s (40 atoms, 2 k-points, cell with vacuum) on 4 vCPUs (AMD EPYC), summing to 90 s.", "r²SCAN+rVV10 single point with band energies, 3 runs (64 atoms, cell with vacuum): from 83 s to 2.2 min (both of those: 6 k-points, bands at 17 k-points) on 16 vCPUs (AMD EPYC), summing to 5.4 min.", "r²SCAN+rVV10 single point with band energies, 2 runs (8 atoms, bands at 1 k-point): 12 s (36 k-points) and 13 s (48 k-points) on 4 vCPUs (AMD EPYC).", "HSE06 single point with band energies (8 atoms, 48 k-points, bands at 1 k-point): 27 s on 16 vCPUs (Intel Xeon).", "HSE06 single point, 3 runs (40 atoms, cell with vacuum): from 50 s (2 k-points) to 97 s (3 k-points) on 16 vCPUs (AMD EPYC), summing to 3.6 min.", "Together these used 12 vCPU-hours.", "These runs were for 7 cuts of its faces together."]}}